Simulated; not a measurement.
{"material": "amorphous SiO₂/largely crystalline HfO₂ with an oxide layer of 50% Ag and 50% Dy", "family": "dipole layers between amorphous silica and largely crystalline hafnia", "design": {"dopant": "Ag", "codopant": "Dy", "share": 50}, "added_cations_1e14_per_cm2": {"Ag": 3.63, "Dy": 3.63}, "method": "Learned potentials made this structure. NEP89 quenched the two films, and PET-MAD relaxed them, and then, with every mass set to 25 u, melted the middle of the stack at 5000 K, held it at 3200 K for 4.5 ps, cooled it to 1400 K in 9 ps and then to 100 K, and relaxed it. r²SCAN in our DFT code at 500 eV (PAW, Γ point, dipole correction) then relaxed it for up to 12 steps, towards 0.12 eV/Å. Atoms tagged 0 stayed where the potentials put them, and those tagged 2 moved as one body. The undoped stacks' and crystalline oxides' values were calculated beforehand in our DFT code, with the same PAW files. A threshold shift is the vacuum step of a blank, which is the same stack with a layer of HfO₂, less this stack's. The learned potential is poor for open 4f shells, so it melted Y in place of Dy, and only the DFT relaxation tells the two apart. There Dy is trivalent, with its 4f electrons held in the core, so their levels are left out of the gap.", "check_against_measurements": "This method missed its check: for six elements, differences between mean shifts were 0.32 V off, where 0.25 was allowed and predicting no change gives 0.44. That supports a large change's direction, and not its size. The other quantities are unchecked. No measured shift was compared for Ag. Measured with Dy alone, in other stacks: about −0.25 V from a 1 nm cap, of which an unknown share reached the interface (Van Elshocht et al., Journal of Vacuum Science and Technology B 27, 209, 2009).", "limits": "There is no silicon channel, gate metal or fixed charge, and the layer was put at the interface by hand. The potentials have no explicit long-range electrostatics. PET-MAD's energies favour large dipoles more than r²SCAN's do, so it probably exaggerates differences between layers. The slab's free faces can set its gap. The melt's height is fixed by an assumed volume for each oxide, which the added thickness mostly repeats.", "note": "This is one small glass. Its step scatters from glass to glass by 0.6 to 1.2 V, depending on the layer, so only the mean of many is a prediction. A state's shares are as our DFT code divides it among the atoms, and another division would give other shares.", "caution": "Some of these results are doubtful; see the notes after them.", "zero_of_the_shifts": "The blank only adds HfO₂ to HfO₂, which should shift nothing, yet its vacuum step lies 0.26 ± 0.05 V from that of the stack with no layer, for an unknown cause. So the zero of these shifts is unsure by about that much, and those from the blank were mostly more negative than the measured ones.", "threshold_shift_of_all_cells_V": {"mean": -0.834, "standard_error": 0.084, "cells": 120, "mean_from_the_stack_with_no_layer": -0.566}, "r2SCAN": {"vacuum_step_hafnia_less_silica_eV": -1.169, "slab_gap_eV": 3.139, "highest_filled_state_shares": {"O": 0.37, "Si": 0.01, "Hf": 0.01, "Dy": 0.01, "Ag": 0.61}, "lowest_empty_state_shares": {"O": 0.46, "Si": 0.04, "Hf": 0.06, "Dy": 0.03, "Ag": 0.42}, "threshold_shift_V": 0.402, "largest_force_left_eV_per_angstrom": 0.114, "dopants": {"Ag": {"effective_coordination_number": 2.26, "oxygen_bond_angstrom": 2.148, "share_of_its_oxygens_on_Si": 0.57, "share_of_its_oxygens_on_Hf": 0.29}, "Dy": {"effective_coordination_number": 5.07, "oxygen_bond_angstrom": 2.243, "share_of_its_oxygens_on_Si": 0.2, "share_of_its_oxygens_on_Hf": 0.67}}, "Si_O_Si_bridges": 45, "oxygens_on_one_Si": 6, "O_O_bonds": 0}, "structure_from_the_learned_potentials": {"cell_angstrom": [10.5, 10.5, 29.0], "elements": "O Si Si O O Si Si O O Si O O O O O O Si Si O O O O O Si O O O O O Si O O Si Si Si O O O O O Si O Si O O Si O Si O O O O O O Si Si Si O Si O Si O O O O O Si Si Si O O O O O Hf O O O O O Hf O Hf O Hf O O O O Hf O O O O O Hf O Hf Hf O Hf O O Hf Hf O O O O Hf O O Hf O O Hf Hf O Hf Hf O Hf Hf O O O Hf O O O O Hf O Hf O O Hf Hf O O O O O O O O Dy O O O O O Dy Ag Ag Ag O Ag Dy Dy", "tags": "1000100101101101111100110000111110100111001011001001100111001011001001112222122121212212112222211222212112121122122112121111112121122112221111111111111111111111", "positions_angstrom": [[1.308, 5.585, 12.963], [0.858, 0.258, 6.579], [0.683, 7.931, 6.231], [0.767, 7.976, 7.861], [6.771, 3.182, 12.296], [5.648, 7.048, 6.486], [1.409, 3.101, 6.644], [5.318, 5.685, 12.476], [6.904, 7.275, 5.433], [3.423, 1.971, 14.151], [0.127, 1.112, 11.587], [8.52, 2.298, 8.107], [6.999, 1.106, 14.177], [8.305, 1.388, 10.369], [2.857, 6.079, 7.951], [4.698, 2.158, 13.196], [2.994, 9.056, 11.209], [6.235, 1.721, 12.886], [10.194, 6.107, 11.003], [1.991, 8.699, 10.017], [10.346, 3.455, 6.386], [1.143, 9.414, 5.697], [3.17, 3.3, 15.058], [9.407, 0.245, 10.872], [4.306, 6.373, 5.83], [8.108, 4.556, 6.885], [7.948, 8.412, 7.518], [8.141, 2.042, 5.633], [8.762, 9.874, 12.046], [8.098, 2.809, 9.57], [7.729, 5.593, 11.714], [4.69, 6.489, 10.025], [4.946, 7.016, 11.556], [8.178, 8.204, 5.897], [5.849, 9.678, 10.934], [1.36, 10.481, 8.102], [1.685, 6.778, 5.703], [2.081, 1.903, 13.212], [6.612, 9.55, 9.528], [2.24, 10.108, 12.17], [8.206, 0.493, 6.187], [6.148, 6.028, 7.634], [6.747, 4.781, 12.708], [6.993, 0.261, 7.282], [1.204, 3.88, 10.81], [1.719, 1.123, 11.839], [1.627, 2.932, 8.231], [8.802, 3.104, 6.71], [10.062, 9.744, 9.742], [5.395, 8.51, 7.215], [6.852, 3.969, 9.136], [9.094, 3.832, 10.328], [3.518, 4.084, 9.578], [9.749, 0.4, 6.701], [2.838, 5.842, 6.357], [2.194, 3.131, 9.747], [8.83, 5.422, 10.549], [6.055, 8.212, 11.673], [6.639, 9.308, 7.95], [1.596, 1.596, 6.011], [1.113, 5.413, 11.383], [2.412, 4.269, 6.071], [4.28, 9.762, 10.548], [6.166, 0.51, 11.784], [9.667, 7.594, 5.708], [8.064, 9.692, 5.192], [3.368, 5.707, 9.446], [0.899, 9.18, 8.952], [7.376, 5.182, 8.202], [8.344, 6.077, 9.148], [2.214, 6.156, 10.47], [2.475, 1.722, 10.515], [4.603, 6.542, 21.996], [4.273, 8.291, 23.807], [3.124, 10.042, 23.382], [7.082, 4.792, 23.761], [0.271, 4.563, 16.305], [9.526, 8.294, 23.805], [7.124, 10.045, 21.802], [0.707, 4.839, 20.121], [0.461, 1.292, 22.275], [0.72, 6.614, 18.21], [5.717, 4.791, 22.283], [8.486, 8.284, 20.008], [3.127, 3.041, 23.379], [1.83, 4.797, 23.758], [3.336, 3.103, 17.935], [7.13, 6.536, 21.8], [8.728, 6.593, 18.059], [7.336, 10.04, 19.574], [4.6, 3.042, 21.988], [4.599, 10.044, 21.997], [9.852, 6.545, 21.992], [1.828, 1.292, 23.748], [9.525, 4.797, 23.808], [2.091, 10.076, 19.66], [3.216, 8.313, 19.67], [8.38, 6.542, 23.385], [5.716, 1.294, 22.286], [9.523, 1.288, 23.803], [8.379, 3.043, 23.39], [5.935, 1.229, 20.142], [1.875, 3.046, 21.795], [2.113, 3.059, 19.787], [4.71, 4.785, 18.567], [7.131, 3.042, 21.803], [3.279, 1.385, 20.037], [9.851, 3.046, 21.999], [0.753, 1.224, 20.082], [1.688, 3.205, 16.463], [9.845, 10.042, 21.986], [7.084, 8.292, 23.753], [9.946, 4.863, 18.37], [1.875, 10.039, 21.794], [1.88, 6.541, 21.795], [7.439, 3.06, 19.608], [7.35, 6.563, 19.64], [4.27, 1.296, 23.807], [4.618, 8.08, 18.197], [3.127, 6.541, 23.383], [3.456, 6.369, 18.054], [4.671, 1.373, 18.59], [2.083, 6.542, 19.658], [5.968, 4.823, 20.143], [3.273, 4.758, 19.984], [0.841, 9.748, 18.039], [0.466, 4.796, 22.28], [7.434, 8.979, 15.091], [1.832, 8.294, 23.752], [0.952, 1.432, 16.232], [0.724, 8.313, 20.171], [8.379, 10.041, 23.384], [7.081, 1.296, 23.762], [9.905, 8.248, 18.566], [5.954, 8.348, 19.923], [4.272, 4.788, 23.802], [0.465, 8.295, 22.277], [5.713, 8.293, 22.283], [5.98, 10.342, 17.904], [5.88, 3.062, 18.219], [8.487, 4.832, 19.883], [8.408, 1.281, 19.804], [8.718, 9.858, 18.022], [0.794, 3.144, 18.311], [0.369, 9.219, 14.894], [7.129, 4.928, 14.258], [5.748, 10.108, 15.669], [4.284, 8.626, 16.307], [3.344, 10.405, 18.023], [8.733, 3.177, 18.003], [3.564, 7.772, 12.068], [5.944, 6.444, 18.115], [8.96, 10.056, 14.126], [7.288, 6.954, 14.853], [3.361, 5.099, 13.642], [9.05, 4.704, 15.146], [3.703, 0.674, 15.09], [0.765, 7.387, 13.966], [9.959, 1.254, 18.228], [2.064, 9.946, 16.11]]}, "structure_after_r2SCAN": {"cell_angstrom": [10.5, 10.5, 29.0], "elements": "O Si Si O O Si Si O O Si O O O O O O Si Si O O O O O Si O O O O O Si O O Si Si Si O O O O O Si O Si O O Si O Si O O O O O O Si Si Si O Si O Si O O O O O Si Si Si O O O O O Hf O O O O O Hf O Hf O Hf O O O O Hf O O O O O Hf O Hf Hf O Hf O O Hf Hf O O O O Hf O O Hf O O Hf Hf O Hf Hf O Hf Hf O O O Hf O O O O Hf O Hf O O Hf Hf O O O O O O O O Dy O O O O O Dy Ag Ag Ag O Ag Dy Dy", "tags": "1000100101101101111100110000111110100111001011001001100111001011001001112222122121212212112222211222212112121122122112121111112121122112221111111111111111111111", "positions_angstrom": [[1.285, 5.564, 12.978], [0.858, 0.258, 6.579], [0.683, 7.931, 6.231], [0.767, 7.976, 7.861], [6.629, 3.178, 12.147], [5.648, 7.048, 6.486], [1.409, 3.101, 6.644], [5.204, 5.682, 12.307], [6.904, 7.275, 5.433], [3.236, 2.193, 14.097], [0.089, 1.028, 11.504], [8.52, 2.298, 8.107], [6.827, 1.138, 14.093], [8.247, 1.376, 10.344], [2.857, 6.079, 7.951], [4.555, 2.25, 13.179], [2.963, 9.078, 11.212], [6.07, 1.77, 12.812], [10.168, 6.084, 11.032], [1.908, 8.698, 10.082], [10.346, 3.455, 6.386], [1.143, 9.414, 5.697], [2.89, 3.557, 14.902], [9.339, 0.203, 10.807], [4.306, 6.373, 5.83], [8.108, 4.556, 6.885], [7.948, 8.412, 7.518], [8.141, 2.042, 5.633], [8.618, 9.851, 11.949], [8.076, 2.806, 9.566], [7.7, 5.556, 11.763], [4.638, 6.573, 9.941], [4.892, 7.059, 11.476], [8.178, 8.204, 5.897], [5.793, 9.689, 10.888], [1.36, 10.481, 8.102], [1.685, 6.778, 5.703], [1.936, 1.99, 13.128], [6.61, 9.573, 9.518], [2.29, 10.166, 12.196], [8.206, 0.493, 6.187], [6.148, 6.028, 7.634], [6.574, 4.759, 12.607], [6.993, 0.261, 7.282], [1.188, 3.874, 10.799], [1.664, 1.132, 11.789], [1.627, 2.932, 8.231], [8.802, 3.104, 6.71], [10.009, 9.713, 9.677], [5.395, 8.51, 7.215], [6.852, 3.969, 9.136], [9.066, 3.814, 10.352], [3.515, 4.092, 9.591], [9.749, 0.4, 6.701], [2.838, 5.842, 6.357], [2.189, 3.137, 9.743], [8.801, 5.402, 10.584], [6.015, 8.23, 11.633], [6.639, 9.308, 7.95], [1.596, 1.596, 6.011], [1.094, 5.398, 11.402], [2.412, 4.269, 6.071], [4.232, 9.707, 10.45], [5.986, 0.544, 11.734], [9.667, 7.594, 5.708], [8.064, 9.692, 5.192], [3.337, 5.712, 9.446], [0.899, 9.18, 8.952], [7.376, 5.182, 8.202], [8.322, 6.065, 9.18], [2.196, 6.148, 10.487], [2.457, 1.712, 10.483], [4.004, 6.767, 21.652], [3.674, 8.516, 23.463], [2.525, 10.267, 23.037], [6.483, 5.017, 23.417], [-0.125, 4.823, 15.982], [8.927, 8.52, 23.46], [6.526, 10.27, 21.458], [0.125, 5.044, 19.777], [-0.138, 1.517, 21.931], [0.162, 6.84, 17.872], [5.118, 5.016, 21.939], [7.915, 8.513, 19.63], [2.528, 3.266, 23.035], [1.231, 5.022, 23.413], [2.792, 3.282, 17.623], [6.531, 6.761, 21.456], [8.168, 6.805, 17.71], [6.795, 10.268, 19.239], [4.002, 3.267, 21.644], [4.0, 10.27, 21.653], [9.253, 6.77, 21.648], [1.229, 1.517, 23.403], [8.926, 5.022, 23.464], [1.527, 10.257, 19.362], [2.624, 8.475, 19.441], [7.782, 6.767, 23.04], [5.116, 1.519, 21.942], [8.924, 1.513, 23.459], [7.78, 3.268, 23.046], [5.36, 1.451, 19.784], [1.276, 3.271, 21.451], [1.547, 3.25, 19.447], [4.148, 5.008, 18.225], [6.532, 3.268, 21.459], [2.711, 1.58, 19.652], [9.252, 3.271, 21.655], [0.183, 1.446, 19.739], [1.223, 3.402, 16.137], [9.246, 10.267, 21.642], [6.485, 8.517, 23.409], [9.399, 5.086, 18.044], [1.276, 10.264, 21.45], [1.28, 6.767, 21.451], [6.873, 3.288, 19.257], [6.781, 6.786, 19.288], [3.671, 1.522, 23.463], [4.012, 8.331, 17.936], [2.528, 6.766, 23.038], [2.884, 6.603, 17.737], [4.126, 1.565, 18.223], [1.51, 6.733, 19.33], [5.394, 5.048, 19.797], [2.701, 4.96, 19.635], [0.335, 9.978, 17.707], [-0.133, 5.021, 21.936], [7.008, 8.925, 14.884], [1.233, 8.519, 23.408], [0.518, 1.613, 15.899], [0.118, 8.547, 19.827], [7.78, 10.266, 23.039], [6.482, 1.521, 23.418], [9.352, 8.472, 18.194], [5.374, 8.587, 19.594], [3.673, 5.013, 23.458], [-0.134, 8.521, 21.932], [5.114, 8.518, 21.939], [5.488, 10.55, 17.578], [5.328, 3.281, 17.879], [7.917, 5.06, 19.538], [7.851, 1.508, 19.448], [8.188, 10.095, 17.65], [0.257, 3.356, 17.946], [-0.003, 9.185, 14.791], [6.702, 4.832, 14.2], [5.37, 10.168, 15.427], [3.78, 8.792, 15.984], [2.91, 10.407, 17.817], [8.198, 3.402, 17.666], [3.537, 7.8, 12.069], [5.377, 6.67, 17.782], [8.604, 9.991, 14.043], [6.789, 6.881, 14.87], [3.377, 5.515, 13.82], [8.641, 4.73, 14.929], [3.435, 0.969, 15.148], [0.534, 7.319, 13.963], [9.423, 1.478, 17.882], [1.663, 10.114, 15.86]]}, "notes_on_the_results": {"known_limit": "Where our DFT code holds a lanthanide's 4f shell in the core, it uses pslibrary's PAW files with an added f projector. That projector was set by agreement with VASP, so a repeat in VASP isn't wholly independent. "}, "run_times": ["melt and quench of 2 cells with the learned potential PET-MAD, 64 runs (160 atoms): 2,062 to 4,887 s each on 4 vCPUs (AMD EPYC, Intel Xeon).", "r²SCAN relaxation in our DFT code, 120 runs (160 atoms): 135 to 909 s each on 16 vCPUs (AMD EPYC, Intel Xeon).", "HSE06 single point in our DFT code, 3 runs (160 atoms): 547 to 818 s each on 16 vCPUs (AMD EPYC)."]}